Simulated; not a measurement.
{"formula": "MgTi2O5", "space_group": "Cmcm", "property": "point defect", "of": {"defect": "Li on Mg's site"}, "method": {"name": "r²SCAN supercell at one k-point, searched from several starting structures in PBEsol, relaxed in VASP, given its energies by single points in our DFT code, corrected for its size, and set against HSE06's band edges", "program": "VASP 6.6.1 for the supercells' structures, with our DFT code for their energies, our DFT code for the band edges and the permittivity, and pydefect 0.10.1 for the correction", "known_error": "Twenty-four acceptors' levels were 0.26 eV from measured ones on average, and mostly too deep, and localised holes were up to 0.8 eV too deep; formation energies were 0.5 eV off for Schottky and Frenkel pairs, nearly all in halides, and a like calculation of neutral oxygen vacancies was 0.8 eV off. All those tests but the oxygen vacancies' had VASP's energies for the supercells, and not our DFT code's. The cells weren't relaxed again in our DFT code, which would usually change the energies only slightly. A capture's relaxation and emission peak are more sensitive to that."}, "notes": ["Charges from +3 to −1 were calculated, in a supercell of 80 atoms whose images lie 9.7 Å apart. There, at one mean-value k-point, away from Γ, VASP relaxed 13 defect structures with PBEsol, and then, with r²SCAN, the best at each charge that the defect held. A relaxation stops, often at its first step in the second functional, once it is predicted to gain under 4 meV more in the first or 8 meV in the second, and that gain is counted. One that runs out of steps may have up to 50 meV left. The size correction (after Kumagai and Oba) uses a static permittivity of 19 to 27 by axis.", "The remaining notes are on the crystal's structure and ground state.", "In a wide-gap oxide of Ti, V, Nb, Ta, Mo or W, the gap in r²SCAN is typically 0 to 15% below the measured edge of absorption, by our tests."], "caution": "Some of these results are doubtful; see the notes after them.", "structure": {"cell": {"a": 3.729, "b": 9.725, "c": 10.015}, "sites": [["Mg", "4c", 0, 0.196, 0.25], ["Ti", "8f", 0, 0.1328, 0.5672], ["O", "4c", 0, 0.7832, 0.25], ["O", "8f", 0, 0.0465, 0.113], ["O", "8f", 0, 0.3137, 0.0623]], "relaxed_in": "r²SCAN", "starting_structure": "a calculated one from the Materials Project"}, "values": {"host_band_gap_eV": 4.48, "stable_charges": [1, 0, -1], "further_charges_may_be_stable": true, "transition_levels": [{"charges": "+1/0", "above_valence_band_eV": null, "below_conduction_band_eV": null}, {"charges": "0/-1", "above_valence_band_eV": 0.98, "below_conduction_band_eV": 3.5, "kind": "hole localised at the defect"}], "formation_energy_with_fermi_level_at_valence_band_top_eV": {"+1": null, "0": 1.85, "-1": 2.83}, "formation_energy_with_fermi_level_in_mid_gap_eV": 0.59, "growth_for_these_energies": {"favours_the_defect": "most", "chemical_potentials_from_elements_at_0_K_eV": {"Li": -3.07, "Mg": -5.14}, "in_equilibrium_with": ["O₂ gas at 1000 K and 1 bar", "solid TiO₂ from the Materials Project", "solid Li₂TiO₃ from the Materials Project"]}, "unpaired_electrons": {"+1": null, "0": 1, "-1": 0}, "capture_of_a_carrier": {"charge_before": 0, "captures": "electron", "zero_phonon_line_eV": 3.5, "relaxation_energy_eV": 1.56, "mean_phonon_energy_meV": 62, "huang_rhys_factor": 25.2, "classical_barrier_to_nonradiative_capture_eV": 0.61, "emission_peak_if_radiative_eV": 1.94, "emission_width_at_300_K_eV": 0.8}}, "ground_state": {"method": "r²SCAN", "program": "our DFT code", "energy_above_hull_meV_per_atom": 0, "magnetic_order": "none"}, "notes_on_the_results": {"notes": ["Aligned by the mean electrostatic potential, HSE06's valence-band top lies 0.66 eV below r²SCAN's, and its conduction-band bottom 0.58 eV above r²SCAN's, whose gap is 3.24 eV with the supercell's settings. Unless it is said below, a deep level stays put while those edges move, so its depth changes by that edge's shift.", "The formation energies and levels are from single points in our DFT code with r²SCAN, at the same k-point, on the structures that VASP relaxed: the perfect cell's and the defect's at charges of +3, +2, +1, 0 and −1, and also as the trapped hole distorts it. The elements' energies are our DFT code's too, as the chemical potentials are. The structures, the spins, the orbitals that decide which states count and the relaxation that follows a capture are VASP's. So are r²SCAN's own gap and band edges above, and the energy by which the perfect crystal traps a carrier, which therefore compares only roughly with the energies here.", "The level (+1/0) isn't settled, since if the localised hole comes out too deep, it comes out too near the valence band. At the level (0/−1) the hole is localised on a pair of O that were 2.45 Å apart. Its energy is taken from the orbital that it empties, in the distorted cell with that orbital filled, since r²SCAN would spread it out, and moves with the valence-band top from r²SCAN to HSE06.", "At a charge of −1, it has 6 O at 1.96 to 2.31 Å, where Mg had 6 O at 2.00 to 2.20 Å. At a charge of +1, it has 6 O at 1.82 to 2.37 Å, where Mg had 6 O at 2.00 to 2.20 Å, and lies 0.3 Å off the site, and one O atom has moved 1.0 Å off its site. At a charge of 0 the defect has the localised hole. It is shared by two O, which close from 2.45 to 2.18 Å and hold 43% and 34% of its orbital.", "At a charge of 0 the defect can capture an electron from the conduction-band bottom, which frees 3.50 eV. The atoms then move, by 2.3 amu^½ Å in mass-weighted distance, and give 1.56 eV to phonons, so the emission peaks at 1.94 eV. Of that relaxation, 0.33 eV is the correction for the cell's size, mostly for the ions' polarisation beyond it. The motion and its forces are only those within the cell. By the forces that set off that motion, the phonons' mean energy is 62 meV, and so the Huang–Rhys factor is 25. That makes the band 0.73 eV wide at half its height in the cold, and 0.80 eV at 300 K. The two states' parabolas cross 0.61 eV up, which is the classical barrier to capture without light. Any error in HSE06's gap passes into these energies. Stiff modes rule the phonons' mean energy, so the Huang–Rhys factor is a lower bound. The electron is taken from its band's edge, though by this method it first traps itself in this crystal, by 0.24 eV, which would lower the zero-phonon line by as much. In our tests in GaN, this method's emission peaks were 0.15 to 0.9 eV too low.", "A state at a charge of +2 isn't counted, since this method can't put a further, loosely held hole on the same footing as the trapped first one.", "By this method a hole also traps itself in the perfect crystal, by 0.59 eV, so no more than the rest of its depth binds it to the defect.", "O₂ is taken as no richer than at 1000 K and 1 bar, and all else is at 0 K. With the Fermi level less than 1.65 eV below the conduction-band bottom its energy is below zero, so it would form until it had pushed the Fermi level back.", "The charge 0 is stable by only 0.13 eV, which is within this method's error, so it may not be stable at all. This Li has no valence electron left to give once the defect's charge is −1, so at +1 the further holes are on the host's atoms, some of which may have formed a new bond. Only the nearest neighbours are listed, so longer bonds may be left out. In such a compound of Ti, HSE06's gap may be too wide as well as too narrow, and the levels' depths err with it. The edges' error also passes into the formation energies of charged states, and of those with a shallow or localised carrier.", "With two or more holes, this defect may have a lower structure than the search found, since two O atoms can then bond, and not every pair was tried. So the values that this is likeliest to change aren't given, and the others are for the structures that were found."]}, "run_times": {"this_property": ["Our DFT code, r²SCAN single point, 8 runs: from 5 s (16 atoms, 48 k-points) to 95 s (80 atoms, 1 k-point, spin-polarised) on 4 vCPUs, summing to 6.3 min.", "Our DFT code, HSE06 single point with band energies (16 atoms, 30 k-points, bands at 3 k-points): 40 s on 16 vCPUs (AMD EPYC).", "Our DFT code, r²SCAN single point with band energies, 2 runs (16 atoms, 108 k-points): 7 s (bands at 4 k-points) and 12 s (bands at 15 k-points) on 4 vCPUs.", "Our DFT code, r²SCAN DFPT Γ-point phonons, permittivity and Born charges with their ground state (16 atoms, 48 k-points, further k-points of its own for the field's response): 28 s on 16 vCPUs (AMD EPYC).", "pydefect, finite-size charge corrections, 23 runs: 2 to 4 s each on 4 vCPUs (AMD EPYC), summing to 60 s.", "Its runs, timed or not, include those on the perfect crystal, and any on an element, but not those behind its hull of competing phases."]}}